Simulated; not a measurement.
{"formula": "Ta3CS3", "space_group": "P2_1/m", "property": "orbital make-up of the electronic states", "method": {"name": "r²SCAN, with Löwdin's projections of the states", "program": "our DFT code", "known_error": "In our tests on 61 crystals, our DFT code and VASP agreed within 0.05 eV on a centre and 1 point on a share nine times in ten, but another choice of orbitals often changes a share by 10 to 60% of itself, and typically moves a centre by 0.1 eV, or by 0.3 for an early metal's d and 0.7 for a metal's p."}, "notes": ["Our DFT code projects the states on free atoms' orbitals, made orthogonal by Löwdin's method, and our own script averages over energy, so counts and shares are approximate.", "A shell's centre is the mean energy of the middle 80% of its filled states, over all its element's atoms, and its marks are the means around their 10% and 90% points. Its count includes its share of the bonds, so a formally empty shell has one too.", "Energies are from the Fermi level, and states are counted down to −17 eV. A shell may have gaps between its marks, so its centre is a mean and needn't be a level. Weight in a distant band can pull a mark far out, and the centre too.", "Densities of states are of both spins, and are converged to about 5%, except beside narrow peaks and in dips. Those at the Fermi level are averaged over about 0.1 eV, so beside a steep edge they take in its tail.", "The rest of the states lies in shells that aren't named, such as most elements' outer s, or in no orbital, as between the atoms. Most metals' empty p shells aren't projected on, so their neighbours' counts and shares take in part of that weight.", "These states are calculated without spin–orbit coupling, which would split Ta 5d."], "values": {"filled_shells": {"Ta 5d": {"electrons_per_atom": 3.8, "centre_eV": null, "lower_mark_eV": null, "upper_mark_eV": -0.7}, "C 2p": {"electrons_per_atom": 3.3, "centre_eV": -5.43, "lower_mark_eV": -7.4, "upper_mark_eV": -3.6}, "S 3p": {"electrons_per_atom": 4.5, "centre_eV": -4.47, "lower_mark_eV": -6.7, "upper_mark_eV": -2.3}}, "states_at_the_fermi_level_per_eV_per_atom": 0.27, "mean_states_per_eV_per_atom_in_ranges_from_the_fermi_level": {"−1.5 to 0 eV": 0.28, "−0.3 to 0 eV": 0.32, "0 to 0.3 eV": 0.23, "0 to 1.5 eV": 0.39}, "shares_at_the_fermi_level_percent": {"Ta 5d": 76, "S 3p": 16, "C 2p": 3, "the rest": 5}, "states_at_the_fermi_level_per_eV_per_atom_of_its_element": {"Ta 5d": 0.47, "C 2p": 0.048, "S 3p": 0.1}}, "structure": {"cell": {"a": 7.015, "b": 3.327, "c": 9.716, "beta": 90.5}, "sites": [["Ta", "2e", 0.0848, 0.25, 0.3851], ["Ta", "2e", 0.1342, 0.25, 0.8378], ["Ta", "2e", 0.6801, 0.25, 0.3666], ["C", "2e", 0.1178, 0.25, 0.6097], ["S", "2e", 0.1225, 0.25, 0.1237], ["S", "2e", 0.6168, 0.25, 0.1207], ["S", "2e", 0.619, 0.25, 0.6232]], "relaxed_in": "r²SCAN", "starting_structure": "a calculated one from the Alexandria database"}, "ground_state": {"method": "r²SCAN", "program": "our DFT code", "energy_above_hull_meV_per_atom": 60, "magnetic_order": "none"}, "notes_on_the_results": {"notes": ["Part of Ta 5d lies far down, among the s bands, which pull its lower mark down to −10.3 eV, and can pull its centre too, which comes out at −4.19 eV, so neither is given as a value.", "Within 1.5 eV of the Fermi level the density of states, per eV and atom and averaged over about 0.1 eV, is highest (0.99) at the upper end of that range. Within 1.5 eV of the Fermi level it is lowest (0.13) at the lower end of that range."]}, "run_times": {"this_property": ["Our DFT code, r²SCAN single point with density of states (14 atoms, 220 k-points, 1,400-point k-mesh for the density of states): 38 s on 16 vCPUs (AMD EPYC)."]}}